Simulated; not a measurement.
{"formula": "RuRh8", "space_group": "I4/mmm", "property": "Bader charges", "method": {"name": "r²SCAN, with Bader's analysis of the density", "program": "our DFT code", "known_error": "In our tests on over 100 crystals, our DFT code's and VASP's mean charges of an element differed by 0.01 e in the median, and by about 0.3 e at most, in perchlorates, where our DFT code's match a calculation with all the electrons."}, "notes": ["A Bader charge is not an oxidation state: in a salt it's usually smaller, and in an alloy it also counts how the atoms share the space.", "Our own script averages the atoms' charges, and gives any maximum of the density on a bond between two like atoms of a non-metal or metalloid to those atoms.", "Electrons between the atoms, as in an electride, count as an atom's unless the density has a maximum there."], "structure": {"cell": {"a": 8.059, "c": 3.794}, "sites": [["Ru", "2a", 0, 0, 0], ["Rh", "8h", 0.336, 0.336, 0], ["Rh", "8i", 0.3314, 0, 0]], "relaxed_in": "r²SCAN", "starting_structure": "a calculated one from the Alexandria database"}, "values": {"mean_charges_e": {"Ru": 0.27, "Rh": -0.03}, "mean_basin_volumes_Å3": {"Ru": 13.2, "Rh": 13.8}}, "ground_state": {"method": "r²SCAN", "program": "our DFT code", "energy_above_hull_meV_per_atom": 0, "magnetic_order": "none"}, "run_times": {"this_property": ["Our DFT code, r²SCAN single point with Bader charges (9 atoms, 648 k-points): 15 s on 4 vCPUs (AMD EPYC)."]}}